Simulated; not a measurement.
{"formula": "Dy3NiGaS7", "space_group": "P6_3", "property": "magnetic ordering temperature, exchange couplings and magnons", "method": {"name": "r²SCAN linear response, with a classical Monte Carlo", "program": "Our DFT code and UppASD 6.0.2"}, "notes": ["These values belong to the calculated collinear order, which may well not be the real one, and another order would have others.", "The spins are turned slightly, with all the electrons free to relax, and the energy is mapped on E = −Σ J e·e over pairs of unit vectors, so a positive J favours parallel spins.", "The model leaves out anisotropy, which can hold a collinear order against a small gain.", "The Curie–Weiss temperature is much rougher than an ordering temperature, and can have the wrong sign where couplings compete.", "A coupling's neighbours are the number of such pairs that an atom of its first site has, on average.", "With the same couplings, quantum spins S would have mean-field and Curie–Weiss temperatures (S + 1)/S times as large as these classical ones.", "The remaining notes are on the crystal's structure and ground state.", "Dy is calculated as trivalent, with its 4f electrons held in the core, so their moment and levels are left out. Its PAW file is pslibrary's, regenerated with an added f projector that was set by agreement with VASP.", "r²SCAN can choose the wrong magnetic order, or give one to a crystal that really has none."], "caution": "Some of these results are doubtful; see the notes after them.", "values": {"neel_temperature_without_4f_moments_K": null, "mean_field_temperature_without_4f_moments_K": null, "curie_weiss_temperature_without_4f_moments_K": -116, "model_keeps_the_order": false, "magnon_bandwidth_meV": null, "mean_spins_with_what_they_induce_μB": {"Ni": 1.93}, "chief_couplings": [{"pair": "Ni–Ni", "distance_Å": 3.07, "neighbours": 2, "spins": "opposed", "J_meV": -14.9}, {"pair": "Ni–Ni", "distance_Å": 6.14, "neighbours": 2, "spins": "parallel", "J_meV": 0.23}, {"pair": "Ni–Ni", "distance_Å": 9.55, "neighbours": 6, "spins": "parallel", "J_meV": -0.1}]}, "structure": {"cell": {"a": 9.555, "c": 6.143}, "sites": [["Dy", "6c", 0.1564, 0.3763, 0], ["Ni", "2a", 0, 0, 0.3331], ["Ga", "2b", "1/3", "2/3", 0.4264], ["S", "2b", "1/3", "2/3", 0.7913], ["S", "6c", 0.0875, 0.5666, 0.2691], ["S", "6c", 0.1014, 0.2322, 0.5937]], "relaxed_in": "r²SCAN", "starting_structure": "a calculated one from the Materials Project"}, "ground_state": {"method": "r²SCAN", "program": "our DFT code", "energy_above_hull_meV_per_atom": 1, "magnetic_order_without_4f_moments": "antiferromagnetic"}, "notes_on_the_results": {"notes": ["In this calculation it is an insulator. The 4f spins of Dy are left out, since those electrons are held in the core. So these results are for the other spins alone. In the real crystal the 4f spins couple to those, which can change the order, its temperature and its magnons, most where the other spins' own couplings are weak.", "All of one atom's couplings add up to: Ni +29.8 meV. In such a sum each counts as positive where it favours this order. The model fades them out between 7 and 14 Å, and each sum is of the faded ones, though the chief couplings are given whole. In the model, parallel spins lie 30 meV per spin above this order, with the structure held.", "Cooled in UppASD, the model ends in a spiral or canted state, 0.34 meV per spin below this order. That gain is 2.2% of the cooled state's energy. In that state the Ni–Ni pairs at 9.55 Å that are parallel in this order have a mean cosine of −0.50, and the Ni–Ni pairs at 11.36 Å that are parallel in this order have a mean cosine of −0.50.", "In a classical Monte Carlo (UppASD) the cooled state orders at 13 K, against 118 K in mean field. Since that state isn't the collinear order that was calculated, neither of its temperatures is given as a value. Its couplings of over a twentieth of the strongest join the spins only into chains. The Monte Carlo's figure then rests on what little holds the order together, and on the shape of the sample that was simulated, so it isn't given as a value. Whether and where the real crystal orders would also depend on quantum fluctuations and on the anisotropy, which is left out.", "The response is on a k-mesh of 45 points, with a smearing of 0.05 eV.", "For Cr, Mn, Fe and Ni, r²SCAN's couplings are usually too strong (judging by Alaei et al., arXiv:2504.15764). Classical spins order too low, which partly hides that in the temperature.", "The remaining notes are on the crystal's structure and ground state.", "Without a U, the gap in r²SCAN of a compound with moments on an open d shell can be several times too narrow."]}, "run_times": {"this_property": ["Our DFT code, r²SCAN single point (24 atoms, 45 k-points, spin-polarised, light settings): 18 s on 16 vCPUs (AMD EPYC).", "Our DFT code, r²SCAN single point with exchange couplings (24 atoms, 45 k-points, spin-polarised): 3.5 min on 16 vCPUs (Intel Xeon).", "UppASD, classical Heisenberg Monte Carlo temperature scan with the model's ground state (2 spins and 50 couplings per cell, supercells of some thousands of spins): 2.8 min on 2 vCPUs (AMD EPYC).", "Together these used 66 vCPU-minutes."]}}